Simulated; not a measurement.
{"formula": "Cu3Rh3S8", "space_group": "R-3m", "property": "band gap", "method": {"name": "HSE06, without phonons or spin–orbit coupling", "program": "dft", "known_error": "In our tests HSE06 closed several narrow gaps, of up to 0.3 eV, and an optical one of 0.75 eV. A zero can also be false where the real crystal has a lower symmetry."}, "notes": ["The calculation keeps the crystal's symmetry, so it could miss a gap that needs orbitals or charges to order, or atoms to pair."], "structure": {"cell": {"a": 6.942, "c": 16.889}, "sites": [["Cu", "3a", 0, 0, 0], ["Cu", "6c", 0, 0, 0.3764], ["Rh", "9d", 0.5, 0, 0.5], ["S", "6c", 0, 0, 0.2407], ["S", "18h", 0.1551, 0.8449, 0.0866]], "relaxed_in": "r²SCAN", "starting_structure": "a calculated one from the Alexandria database"}, "values": {"band_gap_eV": 0.0}, "ground_state": {"method": "r²SCAN", "program": "dft", "energy_above_hull_meV_per_atom": 37, "band_gap_eV": 0.0, "magnetic_order": "none"}, "run_times": {"this_property": ["HSE06 single point with band energies (14 atoms, 4×4×4 k-mesh, bands at 7 k-points): 72 s on 16 vCPUs (Intel Xeon).", "HSE06 single point (14 atoms, 4×4×4 k-mesh): 22 s on 16 vCPUs (AMD EPYC).", "Together these used 25 vCPU-minutes."]}}